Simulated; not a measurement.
{"formula": "Tl4HfS4", "space_group": "P-1", "property": "spin–orbit splittings at the band edges", "method": {"name": "r²SCAN with spin–orbit coupling", "program": "dft", "known_error": "In our tests on 11 semiconductors with no atom heavier than tellurium, r²SCAN's split-off energies were typically 5% under the measured ones (in Carrier and Wei, arXiv:cond-mat/0403409), while its gaps are usually too narrow, and its spin splittings have had only one test against measurement (Sakano et al., arXiv:1205.3005)."}, "notes": ["The bands, and so the gap, were made self-consistent with spin–orbit coupling, with no atom moved.", "The crystal has an inversion, which with time reversal keeps every level twofold, so no band's spins are split.", "Coordinates of k are in the reciprocal axes of the conventional cell.", "The remaining notes are on the crystal's structure and ground state.", "The gap in r²SCAN+rVV10 is typically 20 to 30% too narrow, by our tests.", "With spin–orbit coupling a gap in r²SCAN+rVV10 is usually too narrow, so it needn't be nearer the real one than the gap without."], "caution": "The crystal's structure or ground state is in some doubt; see the notes after the results.", "structure": {"cell": {"a": 9.028, "b": 9.024, "c": 15.434, "alpha": 103.79, "beta": 104.84, "gamma": 90.17}, "sites": [["Tl", "2i", 0.0529, 0.5814, 0.8006], ["Tl", "2i", 0.2205, 0.2248, 0.4003], ["Tl", "2i", 0.2247, 0.5869, 0.5977], ["Tl", "2i", 0.2289, 0.9471, 0.7959], ["Tl", "2i", 0.2292, 0.4007, 0.9931], ["Tl", "2i", 0.3789, 0.595, 0.3916], ["Tl", "2i", 0.3912, 0.206, 0.1937], ["Tl", "2i", 0.3947, 0.7797, 0.9995], ["Tl", "2i", 0.4156, 0.9599, 0.5988], ["Tl", "2i", 0.4207, 0.4008, 0.7996], ["Hf", "1a", 0, 0, 0], ["Hf", "2i", 0.0174, 0.1808, 0.5996], ["Hf", "2i", 0.1717, 0.8097, 0.199], ["S", "2i", 0.0592, 0.5523, 0.4031], ["S", "2i", 0.0674, 0.8936, 0.5779], ["S", "2i", 0.0708, 0.7332, 0.021], ["S", "2i", 0.0871, 0.0818, 0.178], ["S", "2i", 0.0973, 0.2342, 0.7765], ["S", "2i", 0.2353, 0.5387, 0.1947], ["S", "2i", 0.2499, 0.887, 0.3771], ["S", "2i", 0.2727, 0.0709, 0.997], ["S", "2i", 0.2886, 0.2495, 0.6034], ["S", "2i", 0.44, 0.881, 0.1971]], "relaxed_in": "r²SCAN+rVV10", "starting_structure": "a measured one from the Crystallography Open Database"}, "values": {"r²SCAN_gap_without_the_coupling_eV": 1.79, "r²SCAN_gap_with_the_coupling_eV": 1.66, "valence_top_at": "near k = (0.44, −0.5, 0.02)", "conduction_bottom_at": "zone-boundary point k = (0.5, 0, 0)", "valence_spin_splitting_meV": 0, "valence_spin_splitting_coefficient_α_eV_Å": 0, "conduction_spin_splitting_meV": 0, "conduction_spin_splitting_coefficient_α_eV_Å": 0}, "ground_state": {"method": "r²SCAN+rVV10", "program": "dft", "energy_above_hull_meV_per_atom": 0, "magnetic_order": "none"}, "notes_on_the_results": {"notes": ["Without the coupling, neither edge is a threefold level that lies clear of the other bands, so no split-off energy is given.", "The remaining notes are on the crystal's structure and ground state.", "Learned potentials relaxed some other structures of this formula and put them higher, and DFT didn't calculate them, so one may still be lower.", "The ground state's band edges weren't searched for again with spin–orbit coupling, so its gap with that may be too wide."]}, "run_times": {"this_property": ["r²SCAN single point, 2 runs (45 atoms): 8 s (12 k-points) and 23 s (40 k-points) on 16 vCPUs (AMD EPYC).", "r²SCAN single point with band energies, 3 runs (45 atoms, 12 k-points): from 41 s (bands at 30 k-points) to 66 s (bands at 54 k-points) on 16 vCPUs, summing to 2.7 min.", "r²SCAN+SOC single point with band energies (45 atoms, 12 k-points, with a search for the band edges over many further k-points): 2.2 min on 16 vCPUs (Intel Xeon).", "Together these used 87 vCPU-minutes."]}}